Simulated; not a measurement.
{"formula": "URuSi", "space_group": "Pnma", "property": "altermagnetism and spin splitting", "method": {"name": "r²SCAN", "program": "dft", "known_error": "Its classing of a given order agreed with a second analysis for all 137 antiferromagnets in our tests, so it is as sure as the calculated order and structure."}, "notes": ["These values belong to the calculated collinear order, which may well not be the real one, and another order would have others.", "The values leave out spin–orbit coupling.", "The remaining notes are on the crystal's structure and ground state.", "A partly filled 5f shell has several states in r²SCAN, and a calculation can end in one that is up to 0.1 eV per atom above the lowest, with another gap and another ranking of the magnetic orders. In our tests, r²SCAN's volumes for metals with moments on uranium ran from 4% too small to 7% too large.", "The moments on uranium are the spins alone, without the orbital moment, which opposes the spin and is usually as large or larger. The real moments on uranium, and their order, may be quite different, and in many such metals they vanish.", "DFT can miss strong correlation in the 5f bands of uranium, so the real states at the Fermi level may be quite different.", "r²SCAN can give a metal moments that are too large, or that the real one lacks, and can choose the wrong order."], "caution": "The crystal's structure or ground state is in some doubt; see the notes after the results.", "values": {"is_altermagnet": false, "largest_spin_moment_within_a_sphere_μB": 2.03, "best_other_order_less_best_altermagnet_meV_per_magnetic_atom": -8.0}, "structure": {"cell": {"a": 7.232, "b": 4.32, "c": 6.79}, "sites": [["U", "4c", 0.0207, 0.25, 0.169], ["Ru", "4c", 0.362, 0.25, 0.9318], ["Si", "4c", 0.1976, 0.25, 0.6116]], "relaxed_in": "r²SCAN", "starting_structure": "a calculated one from the Materials Project"}, "ground_state": {"method": "r²SCAN", "program": "dft", "energy_above_hull_meV_per_atom": 20, "magnetic_order": "antiferromagnetic"}, "notes_on_the_results": {"notes": ["In the calculated order, spins are parallel out to 3.17 Å, and opposed in half of the U–U pairs at 3.78 Å and in none at 4.32 Å. The real crystal's pattern can be another.", "It isn't an altermagnet, since a translation takes one spin's atoms to the other's, which makes the two spins' bands the same at every k-point. Of the orders that were searched, the best altermagnet lies 8 meV per U higher. That compares the best order of each sort on the structure and k-points of the search's rougher runs, and so leaves out what each gains by relaxing.", "The remaining notes are on the crystal's structure and ground state.", "Learned potentials relaxed some other structures of this formula and put them higher, and DFT didn't calculate them, so one may still be lower.", "Its starting structure has U atoms only 2.90 Å apart, so it was also relaxed from the more open forms that r²SCAN gives UIrSi and URhSi. Its ground state, which is the lowest of the three, comes from one of those.", "Its structure is the one to which parallel spins relaxed, since relaxing its own order promised next to no gain. That leaves forces of up to 0.07 eV/Å."]}}